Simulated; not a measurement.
{"film": "amorphous Al–Sn–Zn oxide (Al:Sn:Zn = 1:2:4)", "defect": "one added H", "series": "Added H atoms in amorphous Al–Sn–Zn oxide (Al:Sn:Zn = 1:2:4), from site to site", "method": "Plane-wave PAW DFT in our DFT code, at the one k-point (¼, ¼, ¼) and at the film's own fixed lattice. r²SCAN found the structures, with the middle of a smooth cutoff at 330 eV in the searches and then at 540 eV. HSE06, DD-PBE0 and HISS are single points at those structures, at 510 eV. DD-PBE0 has 1/ε∞ = 0.287 of exact exchange, by the film's calculated ε∞, and HISS is a double range-separated hybrid. An even number of electrons was relaxed without spin, and then tested for a lower magnetic state in r²SCAN, but in the hybrids only at saddles with a narrow gap. \"HSE06, relaxed\" is no single point, but has each structure converged again in HSE06. At each charge DFT relaxed starting structures about the site, and for a full shell that stayed there a learned potential proposed more. The lowest form at the site was taken, which needn't be the lowest in the cell. Where hops were searched, it then settled, step by step, into any lower minimum that it reaches with its electrons kept, either over less than 0.2 eV or, if that minimum is no hop away, by a way no higher than its lowest hop. Values are for the settled form unless they say otherwise. H was searched throughout one sphere, of radius 3.5 Å about an O, so its forms lie at different places. At +1 it's a hydroxyl. At −1 it was searched as H⁻ on metal, and separately as a hydroxyl beside two electrons that metals trap within 4.2 Å of the H, and a level takes the lower of those in each method unless it says otherwise. That second search mostly began by drawing two metals together as the O between them made way, or by making room for a lone pair on any Sn, Sb or Ge. It had no learned potential, hops or settling, so how fast its form arises is unknown, and charge 0 wasn't started from it. A formation energy has the Fermi level at the conduction edge, counts O from ½O₂ and H from ½H₂ at rest, and has Kumagai and Oba's correction for a charge's images. A level (q/q′) is the Fermi level at which those charges tie. Levels are counted from the same method's conduction edge in the perfect cell, with its atoms at rest, so a negative one is in the gap and a positive one in the band. That edge is at Γ, from a 2×2×2 mesh. Electrons that spread over more than a quarter of the atoms are the band's, and give no value. Atoms' shares and charges, lengths and harmonic wavenumbers are r²SCAN's. A free energy adds the ideal gas and three modes for each atom that comes or goes, and no other change in the film's vibrations or edges. To see whether the glass itself had relaxed, each full shell's form was undone, with any missing O put back in the best of up to 25 holes. A form one hop away wasn't, and may include such a gain. It's the end of one of the lowest few hops, and others may end lower. A metal counts as bonded to O and to H within 2.35 and 2.2 Å for Al, 2.6 and 2.35 Å for Sn and 2.5 and 2.25 Å for Zn. A bond to O is broken or made if it passes that by 0.15 Å on both sides. Coordinates are in Å from the O, the vacant site, the H or the middle of two H.", "film's_making": "The film is modelled by 6 cubic and periodic cells of 165 atoms, with no surface and no hydrogen of their own. They're fully oxidised (Al at +3, Sn at +4, Zn at +2), so no cation dopes them, and they have no carriers. A learned potential cooled each from a melt, at 30 K/ps from 1,900 to 700 K, at no pressure. Its cations began mixed at random, and cells so small can't show whether they would separate. r²SCAN relaxed the cells to zero pressure, though a cube keeps a shear stress, mostly of 1 to 2 GPa, and aged them: it put a vacancy (neutral, and +2) or a proton at each O, or a hydride beside each metal atom, relaxed, undid that and relaxed again, and kept forms that were over 0.04 eV lower with no O–O or metal–metal bond. A wider search can still find lower ones. A sputtered or ALD film isn't made so, and its structure may differ.", "known_errors": "A random sample of defects was repeated, across some tens of amorphous oxides of In or Sn with various other cations. At the same structures, 34 r²SCAN levels differed in VASP by 0.03 eV, and 70 formation energies by 0.05 (root mean squares; 2 and 4% of the gap). From each method's conduction edge, 136 levels lay on average 0.53 eV higher in r²SCAN than in the RPA with G₀W₀'s edge, and 0.38 higher in HSE06 (20 and 14% of G₀W₀'s gap). DD-PBE0's and HISS's differed from the RPA's by 2 and 4% of it (root mean squares), though their gaps are 19 and 23% wider. None of those was a one-electron level, or that of a hydroxyl's own search. At 16 sites in ten oxides with other cations than In, Ga and Zn, about 50% more starts were added to r²SCAN's search for a hydroxyl at −1. Fourteen kept their energy within 0.05 eV. One came out 0.09 eV higher, and one 0.74 lower, which lowers its level by about a third of r²SCAN's gap. The following tests are of the same methods in amorphous In–Ga–Zn oxides. At 34 sites r²SCAN's search was repeated with twice the effort and another seed. Of their 60 forms, 49 kept their energy within 0.05 eV. Seven came out lower, by up to 0.4 eV (about 30% of r²SCAN's gap), and four higher, by up to 0.75. Forms in five compositions were relaxed again in cells eight times as large, in r²SCAN at the lower cutoff and with no new search. Some bare vacancies then gave their electrons to the band, and fell by 0.4 to 1.5 eV (30% of r²SCAN's gap or more), so the small cell can hold forms that a film wouldn't. They were all three neutral ones whose filled level lay within 0.3 eV of the conduction edge, three of 13 from there to 0.7, and seven of nine at +1 within 0.6, but none of 13 deeper forms. With electrons kept at the defect, 39 levels moved by 0.05 eV (root mean square; 4% of that gap), and 81 formation energies by 0.06, but 20 others, in which more than five atoms move over 0.5 Å, by 0.18 (15%). Those tests were made before the hydroxyl was searched at −1. With about twice the starts its energy stayed within 0.05 eV at 17 of 24 sites, fell at six, by up to 0.3 eV (about 25% of r²SCAN's gap), and rose at one, by 0.4. A site then also starts from the whole cell's other minima, which lowered about one in eight, by a median of 0.3 eV and up to 1.2. Others may be missed by as much. In cells eight times as large, 20 forms with two electrons trapped beside one H were relaxed again too. Five of the nine whose filled level lay over r²SCAN's conduction edge or within 0.3 eV of it gave them to the band, but none of 11 deeper ones. With their electrons kept, their levels moved by 0.05 eV (root mean square; 3% of r²SCAN's gap). With the hydroxyl, 13 r²SCAN levels differed in VASP by 0.02 eV (2% of the gap), and 11 lay on average 0.57 eV over the RPA's, HSE06's 0.36 over, DD-PBE0's 0.04 under and HISS's 0.06 over (19, 12, 1 and 2% of G₀W₀'s gap). The correction for images puts its whole charge at the H, which by a model of two point charges lowers its level by about 0.02 eV.", "lab_check": "Nothing that this method gives for defects in this film has been checked against measurements. Against six measured amorphous oxides with Sn or Mg, HSE06's gaps were on average 31% too narrow, and HISS's and DD-PBE0's 12 and 15% off (root mean squares). What follows is of the same method in oxides of In, Ga and Zn alone. We found no measured thermodynamic level or formation energy of this defect in an amorphous film, so those and their trends with composition are unchecked. r²SCAN and HSE06 make H a shallow donor in crystalline ZnO, In₂O₃ and β-Ga₂O₃, as H or muonium is observed to be, while DD-PBE0 and HISS put its (+1/−1) level 0.3 eV under β-Ga₂O₃'s conduction edge. In dense amorphous InGaZnO₄ each method makes the lowest H⁺ stabler than the lowest H⁻ up to the conduction edge, in all eight cells, and in HSE06 no neutral atom was stable at any of 58 sites, as measured carriers and muons imply. A hydroxyl beside two trapped electrons, which was searched after that check, is stabler than the cell's lowest H⁺ at the edge in one of them in DD-PBE0 and HISS, and in none in r²SCAN or HSE06. With no bar set, H⁻'s filled level there (at the 50 or so sites where it stood out from the valence band) was on average 27% shallower in HSE06 than a measured state that grows with H but may be OH's, and 3 to 6% deeper in HISS and DD-PBE0. Five of hydrogen's harmonic wavenumbers in crystalline ZnO and In₂O₃ were 5.3% from measured ones in r²SCAN (root mean square, with the stretches' anharmonicity taken out), which just misses our bar of 5%. HSE06's gap of amorphous InGaZnO₄ is 21% under measured ones, and DD-PBE0's and HISS's are 8 to 9% over.", "cell": {"atoms": "Al10 Sn20 Zn40 O95", "side_Å": 12.63, "film's_density_g/cm³": 5.56}, "site": "cell 1, site 97, an O that was chosen at random, apart from its cell's others", "cell's_gap_eV": {"r²SCAN": 1.53, "HSE06": 2.68, "DD-PBE0": 3.75, "HISS": 3.61, "HSE06, relaxed": 2.73}, "calculated_static_permittivity_in_the_correction": 12.4, "charges": [{"charge": "+1", "starting_structures": "61, of which 21 went to another place or bonding", "hydrogen_is": "a hydroxyl", "hydrogen": [{"nearest_O_Å": 0.996, "next_O_Å": 1.72, "between_those_O_Å": 2.65, "nearest_O's_metals": "Zn at 1.99 Å (4 O), Zn at 2.04 Å (4 O), Sn at 2.22 Å (6 O)", "Bader_charge_e": 0.64}], "from_the_chosen_site_Å": 2.91, "film's_change": {"furthest_move": "Zn by 2.40 Å", "move_over_0.5_Å": "4 Zn and 4 O", "bonds_broken": "1 Sn–O and 9 Zn–O", "bonds_made": "4 Zn–O"}, "atoms_within_3.5_Å_xyz": "H 0.00 0.00 0.00; O 0.52 -0.22 -0.82; O -0.45 1.01 1.31; Zn 1.33 1.77 1.24; Zn -0.40 -1.44 -2.09; Zn 2.53 -0.42 -0.51; O -2.43 0.55 -1.02; Sn 0.66 1.41 -2.32; O 1.18 -0.90 2.48; Sn -2.20 1.76 0.77; O 1.41 2.58 -0.71; O -1.82 -2.36 -1.15; O -1.11 -2.64 1.44; O 3.02 1.06 0.63; Zn -0.07 0.47 3.27; O 2.50 0.35 -2.37; O -0.27 0.07 -3.48", "H's_wavenumbers_cm⁻¹": [3122, 1060, 990], "of_which_the_images'_correction_in_r²SCAN_eV": 0.06}, {"charge": "0", "searched_without": "any start from the hydroxyl beside trapped electrons, which with one electron may be a form too, and the lowest", "starting_structures": "2, of which 1 gave electrons to the conduction band", "hydrogen_is": "H on metal", "hydrogen": [{"nearest_O_Å": 2.375, "its_metals": "Zn at 1.75 Å (4 O), Zn at 1.77 Å (4 O)", "Bader_charge_e": -0.2}], "from_the_chosen_site_Å": 5.12, "film's_change": {"furthest_move": "Zn by 0.22 Å"}}, {"charge": "−1", "searched_as": "H⁻ on metal", "starting_structures": "45, of which 10 went to another place or bonding and 3 gave electrons to the conduction band", "hydrogen_is": "H on metal", "hydrogen": [{"nearest_O_Å": 2.396, "its_metals": "Zn at 1.62 Å (3 O), Zn at 1.69 Å (3 O)", "Bader_charge_e": -0.41}], "from_the_chosen_site_Å": 4.75, "film's_change": {"furthest_move": "Al by 1.21 Å", "move_over_0.5_Å": "1 Al, 3 O and 1 Zn", "bonds_broken": "1 Al–O and 2 Zn–O", "bonds_made": "1 Al–O and 1 Zn–O"}, "atoms_within_3.5_Å_xyz": "H 0.00 0.00 0.00; Zn 0.37 1.56 0.19; Zn 0.73 -1.11 1.05; O 0.79 -2.19 -0.57; O -0.79 1.76 1.84; O 2.33 1.41 0.59; O -2.53 -1.02 -0.55; Zn -1.25 -2.33 -1.06; Al -2.51 0.37 -1.58; O -0.45 -1.68 2.45; O -2.31 1.86 -0.69; Zn -1.22 0.02 2.91; O -1.40 0.35 -2.97; O 0.19 3.20 -0.84; O 2.27 -1.29 2.31", "H's_wavenumbers_cm⁻¹": [1698, 1044, 549], "highest_filled_Kohn–Sham_level_with_over_8%_on_H,_where_near_or_over_the_valence_edge_eV": {"r²SCAN": -1.24, "HSE06": -2.27, "DD-PBE0": -3.31, "HISS": -3.09, "HSE06, relaxed": -2.33}, "of_which_the_images'_correction_in_r²SCAN_eV": 0.12, "to_add_for_a_free_energy_eV": {"for its H, against 0.05 bar of H₂": {"100 °C": 0.32}}}, {"charge": "−1", "searched_as": "a hydroxyl beside two trapped electrons", "starting_structures": "103, of which 36 went to another place or bonding, 22 gave electrons to the conduction band and 8 trapped their charge elsewhere in the film", "hydrogen_is": "a hydroxyl", "hydrogen": [{"nearest_O_Å": 1.0, "next_O_Å": 1.72, "between_those_O_Å": 2.67, "nearest_O's_metals": "Zn at 2.03 Å (5 O), Zn at 2.07 Å (4 O), Sn at 2.22 Å (6 O)", "Bader_charge_e": 0.64}], "trapped_electrons": {"of_the_highest_filled_level": "Sn with 4 O has 26% (and gains 0.98 e), Zn with 3 O has 9% (and gains 0.11 e)", "closest_of_those_metals": "Sn–Zn at 2.60 Å, against 2.90 in the perfect film"}, "from_the_chosen_site_Å": 2.87, "film's_change": {"furthest_move": "Zn by 2.32 Å", "move_over_0.5_Å": "5 Zn and 6 O", "bonds_broken": "3 Sn–O and 8 Zn–O", "bonds_made": "7 Zn–O"}, "atoms_within_3.5_Å_xyz": "H 0.00 0.00 0.00; O 0.46 -0.25 -0.85; O -0.42 0.94 1.38; Zn 1.32 1.74 1.32; Zn 2.50 -0.45 -0.53; Zn -0.59 -1.44 -2.12; Sn 0.65 1.36 -2.37; O 1.18 -1.00 2.45; Sn -2.03 1.96 0.75; O 1.44 2.53 -0.76; O 2.94 1.00 0.66; O -1.12 -2.71 1.35; O -2.49 0.13 -2.05; Zn -0.08 0.38 3.29; O -1.94 -2.53 -1.28; O 2.49 0.31 -2.41", "H's_wavenumbers_cm⁻¹": [3048, 1080, 1023], "trapped_electrons'_Kohn–Sham_level_eV": {"r²SCAN": -0.54, "HSE06": -1.27, "DD-PBE0": -2.23, "HISS": -1.86, "HSE06, relaxed": -1.38}, "of_which_the_images'_correction_in_r²SCAN_eV": 0.14, "relaxed_at_+1,_in_r²SCAN_at_the_lower_cutoff": {"over_the_form_given_at_+1_eV": 0.0, "film's_furthest_atom_from_its_first_place_Å": 2.4}}], "repeats": [{"method": "r²SCAN in VASP 6.6.1, with its usual PAW potentials (Al, Sn_d, Zn, O and H), at 600 eV and at the same k-point and structures. Where a filled level lies within 0.5 eV of the conduction edge, the lower of a singlet and a triplet is taken. A charged cell's PBEsol start warns of BRMIX, as it begins from neutral atoms. The gases, the alignment, the gap and the edge are VASP's own, the last two from a run at Γ alone.", "cell's_gap_eV": 1.5}], "notes": ["At charge +1, the film doesn't go back once the defect is undone, but in r²SCAN stays 0.18 eV over where it began.", "At charge 0, in relaxed HSE06, the electrons lie in the conduction band, so there is no value.", "At charge 0, the program warns of gap_may_close in relaxed HSE06.", "At charge 0, relaxing in HSE06 led to another structure, with a move of 2.1 Å, so that has no value.", "In the first form at −1, it settled outside the places or the bonding that were searched, and the values are for where it went.", "In the second form at −1, the film doesn't go back once the defect is undone, but in r²SCAN stays 0.18 eV over where it began."], "note_on_the_runs": "A run of rough relaxations has up to four, with the time of all and the steps of the longest.", "run_times": ["rough r²SCAN relaxations of a search, in our DFT code, 67 runs (165 to 166 atoms): 58 to 2,090 s each on 4 vCPUs (AMD EPYC, Intel Xeon).", "relaxations with a learned potential, and not DFT, 2 runs (166 atoms): 6 to 7 s each on one shared H100.", "r²SCAN relaxation and single point, in our DFT code, 8 runs (165 to 166 atoms): 142 to 604 s each on 8 vCPUs (AMD EPYC, Intel Xeon).", "single points in HSE06, DD-PBE0, HISS, with the search for lower states, in our DFT code, 4 runs (166 atoms): 38 to 95 s each on one H100.", "HSE06 relaxation and single point, in our DFT code, 4 runs (166 atoms): 21 to 59 s each on one H100.", "r²SCAN force constants by finite differences, in our DFT code, 3 runs (166 atoms): 266 to 685 s each on 8 vCPUs (Intel Xeon).", "the molecule H₂ in each method, in our DFT code (2 atoms): 43 s on one H200.", "single points in HSE06, DD-PBE0, HISS, with the search for lower states, in our DFT code (165 atoms): 1,815 s on 16 vCPUs (Intel Xeon).", "HSE06 relaxation and single point, in our DFT code (165 atoms): 340 s on 16 vCPUs (AMD EPYC).", "single points in r²SCAN, HSE06, DD-PBE0, HISS, with the search for lower states, in our DFT code (165 atoms): 2,379 s on 32 vCPUs (AMD EPYC).", "single points in HSE06, with the search for lower states, in our DFT code (165 atoms): 39 s on one H100."]}